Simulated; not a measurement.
{"material": "amorphous SiO₂/largely crystalline HfO₂ with an oxide layer of 50% Nb and 50% Tm", "family": "dipole layers between amorphous silica and largely crystalline hafnia", "design": {"dopant": "Tm", "codopant": "Nb", "share": 50}, "added_cations_1e14_per_cm2": {"Nb": 3.63, "Tm": 3.63}, "method": "Learned potentials made this structure. NEP89 quenched the two films, and PET-MAD relaxed them, and then, with every mass set to 25 u, melted the middle of the stack at 5000 K, held it at 3200 K for 4.5 ps, cooled it to 1400 K in 9 ps and then to 100 K, and relaxed it. r²SCAN in our DFT code at 500 eV (PAW, Γ point, dipole correction) then relaxed it for up to 12 steps, towards 0.12 eV/Å. Atoms tagged 0 stayed where the potentials put them, and those tagged 2 moved as one body. The undoped stacks' and crystalline oxides' values were calculated beforehand in our DFT code, with the same PAW files. A threshold shift is the vacuum step of a blank, which is the same stack with a layer of HfO₂, less this stack's. The learned potential is poor for open 4f shells, so it melted Lu in place of Tm, and only the DFT relaxation tells the two apart. There Tm is trivalent, with its 4f electrons held in the core, so their levels are left out of the gap.", "check_against_measurements": "This method missed its check: for six elements, differences between mean shifts were 0.32 V off, where 0.25 was allowed and predicting no change gives 0.44. That supports a large change's direction, and not its size. The other quantities are unchecked. No measured shift was compared for Nb. No measured shift was compared for Tm.", "limits": "There is no silicon channel, gate metal or fixed charge, and the layer was put at the interface by hand. The potentials have no explicit long-range electrostatics. PET-MAD's energies favour large dipoles more than r²SCAN's do, so it probably exaggerates differences between layers. The slab's free faces can set its gap. The melt's height is fixed by an assumed volume for each oxide, which the added thickness mostly repeats.", "note": "This is one small glass. Its step scatters from glass to glass by 0.6 to 1.2 V, depending on the layer, so only the mean of many is a prediction. A state's shares are as our DFT code divides it among the atoms, and another division would give other shares.", "caution": "Some of these results are doubtful; see the notes after them.", "zero_of_the_shifts": "The blank only adds HfO₂ to HfO₂, which should shift nothing, yet its vacuum step lies 0.26 ± 0.05 V from that of the stack with no layer, for an unknown cause. So the zero of these shifts is unsure by about that much, and those from the blank were mostly more negative than the measured ones. This layer's mean shift is negative from the blank and positive from the stack with no layer, so the calculation doesn't show which way it moves a threshold.", "threshold_shift_of_all_cells_V": {"mean": -0.153, "standard_error": 0.073, "cells": 128, "mean_from_the_stack_with_no_layer": 0.112}, "r2SCAN": {"vacuum_step_hafnia_less_silica_eV": -1.879, "slab_gap_eV": 3.671, "highest_filled_state_shares": {"O": 0.95, "Si": 0.01, "Hf": 0.02, "Nb": 0.01, "Tm": 0.01}, "lowest_empty_state_shares": {"O": 0.3, "Si": 0.0, "Hf": 0.1, "Nb": 0.59, "Tm": 0.01}, "threshold_shift_V": 0.881, "largest_force_left_eV_per_angstrom": 0.084, "dopants": {"Nb": {"effective_coordination_number": 4.09, "oxygen_bond_angstrom": 1.884, "share_of_its_oxygens_on_Si": 0.12, "share_of_its_oxygens_on_Hf": 0.59}, "Tm": {"effective_coordination_number": 5.48, "oxygen_bond_angstrom": 2.225, "share_of_its_oxygens_on_Si": 0.33, "share_of_its_oxygens_on_Hf": 0.61}}, "Si_O_Si_bridges": 43, "oxygens_on_one_Si": 10, "O_O_bonds": 0}, "structure_from_the_learned_potentials": {"cell_angstrom": [10.5, 10.5, 30.0], "elements": "O O Si Si Si Si O Si O O O Si O O O O O O O O Si Si Si Si O O O O O O O Si O O O O O O Si O Si O O O Si Si Si Si O O Si Si Si O O O Si O O O O O O Si Si Si O O O O O O Hf O O O Hf O Hf O O Hf Hf O Hf O O O O Hf O Hf Hf O O O O O O O O O O O O O O O O Hf O O Hf Hf O Hf O O O O Hf Hf Hf O Hf Hf Hf Hf O O O O O O Hf O O O O Hf Hf O O Hf O O O O Nb O O O O O O Nb Nb O O Nb Tm Tm O Tm O O O Tm", "tags": "010000111110011101010010010000100010011011011011111011111011000100110000112111222221222122211122112221212111111212222112121212211211222112112121111111111111111111111111", "positions_angstrom": [[1.488, 1.186, 7.172], [3.585, 1.536, 9.982], [5.208, 3.607, 6.516], [2.001, 6.512, 8.737], [0.108, 1.765, 7.867], [2.524, 10.424, 6.946], [0.801, 7.114, 15.658], [7.288, 10.419, 12.269], [3.949, 3.335, 11.933], [3.406, 0.752, 12.394], [7.058, 1.22, 11.325], [10.142, 4.735, 8.167], [2.964, 9.984, 8.465], [9.104, 4.667, 9.405], [4.532, 9.65, 10.574], [5.778, 10.029, 12.87], [0.076, 7.246, 5.373], [1.605, 4.664, 16.91], [6.92, 10.474, 6.385], [3.737, 8.684, 13.101], [5.449, 0.636, 6.719], [6.545, 5.991, 6.658], [4.22, 4.957, 11.908], [3.738, 6.014, 6.381], [5.057, 3.62, 8.133], [6.696, 3.6, 10.058], [7.717, 6.801, 5.902], [5.443, 2.107, 6.039], [2.614, 6.814, 5.549], [1.752, 9.341, 6.014], [1.972, 7.311, 10.151], [5.653, 4.68, 9.196], [9.348, 0.839, 7.357], [1.266, 7.563, 7.741], [8.223, 7.198, 9.617], [9.539, 5.99, 7.346], [3.376, 6.123, 7.966], [0.814, 8.326, 12.384], [7.072, 4.999, 12.842], [9.103, 8.836, 6.488], [4.261, 9.88, 12.161], [0.23, 1.562, 9.448], [10.342, 3.314, 7.386], [10.432, 0.553, 11.994], [7.537, 2.778, 11.21], [9.23, 7.217, 6.302], [3.086, 2.068, 11.441], [9.036, 6.374, 17.785], [4.662, 5.272, 10.329], [9.185, 2.715, 11.144], [0.062, 1.846, 11.037], [4.172, 0.146, 9.344], [0.575, 7.742, 10.894], [7.221, 3.397, 12.682], [7.72, 5.618, 11.499], [10.171, 8.834, 10.071], [8.813, 5.919, 10.393], [7.96, 9.428, 8.582], [1.512, 2.493, 11.458], [7.841, 9.253, 11.27], [6.523, 4.466, 6.09], [3.907, 4.44, 5.953], [3.986, 0.092, 6.199], [8.543, 8.743, 9.897], [1.427, 7.761, 6.124], [8.323, 10.082, 7.155], [3.009, 5.796, 12.471], [10.21, 6.384, 11.044], [5.176, 6.732, 6.191], [1.083, 5.178, 8.777], [6.45, 5.825, 8.309], [5.37, 0.556, 8.338], [1.826, 6.574, 17.242], [5.083, 7.509, 18.474], [7.498, 4.286, 22.805], [1.57, 9.635, 14.412], [2.505, 9.482, 19.337], [9.255, 5.531, 21.025], [7.499, 8.066, 24.184], [0.503, 6.82, 22.602], [3.998, 4.291, 22.814], [5.749, 5.402, 23.088], [3.996, 8.069, 24.19], [7.316, 8.692, 19.937], [5.749, 0.158, 23.097], [0.498, 4.29, 22.814], [9.248, 1.52, 24.577], [7.419, 3.557, 20.446], [2.247, 1.525, 24.584], [3.998, 2.821, 24.208], [5.748, 1.522, 24.574], [0.478, 6.423, 20.465], [7.653, 6.861, 20.54], [6.576, 2.169, 18.526], [2.248, 9.218, 24.621], [2.248, 3.97, 24.627], [9.202, 8.19, 14.352], [7.812, 5.866, 18.747], [9.245, 3.966, 24.626], [0.501, 9.544, 22.804], [3.991, 1.572, 22.621], [5.794, 5.835, 20.672], [2.247, 6.775, 24.568], [3.84, 0.47, 18.804], [7.497, 1.568, 22.619], [9.102, 0.421, 20.883], [10.101, 0.089, 15.656], [2.007, 2.592, 19.722], [3.559, 7.088, 15.873], [2.795, 3.631, 18.059], [8.49, 0.179, 17.776], [3.986, 6.82, 22.604], [9.046, 9.377, 19.278], [0.5, 8.068, 24.189], [5.75, 9.214, 24.616], [2.248, 0.164, 23.102], [7.498, 9.54, 22.798], [9.712, 7.952, 20.47], [3.787, 8.575, 20.489], [3.997, 9.545, 22.804], [10.25, 9.816, 13.509], [0.498, 2.821, 24.209], [3.933, 1.652, 20.472], [9.25, 6.77, 24.556], [0.507, 1.418, 20.392], [9.248, 5.401, 23.088], [2.248, 5.408, 23.093], [3.895, 6.681, 20.196], [5.749, 0.827, 20.906], [5.751, 3.967, 24.627], [4.086, 2.855, 16.916], [2.299, 0.356, 20.984], [5.746, 6.773, 24.555], [0.5, 1.572, 22.622], [7.498, 2.819, 24.205], [2.281, 5.591, 20.985], [1.278, 1.605, 16.951], [9.247, 9.211, 24.614], [1.917, 7.469, 19.232], [7.492, 1.672, 20.329], [9.25, 0.158, 23.097], [0.532, 10.249, 19.253], [7.497, 6.814, 22.6], [6.217, 4.139, 18.984], [8.939, 2.765, 16.273], [10.486, 6.082, 18.482], [8.916, 8.025, 17.629], [7.897, 5.631, 14.048], [1.809, 10.445, 16.074], [6.307, 7.775, 15.855], [2.025, 9.094, 17.308], [3.517, 5.568, 18.35], [0.353, 5.693, 13.619], [4.46, 3.422, 19.692], [6.319, 10.464, 15.853], [9.59, 6.338, 14.671], [9.773, 1.595, 17.184], [5.496, 5.336, 12.876], [5.946, 4.987, 17.122], [5.183, 6.651, 16.894], [8.121, 9.413, 15.948], [2.148, 7.149, 13.76], [9.049, 5.637, 16.384], [4.952, 9.185, 14.897], [9.711, 2.227, 19.064], [8.24, 10.454, 13.568], [3.648, 0.164, 15.792], [5.186, 1.158, 17.183]]}, "structure_after_r2SCAN": {"cell_angstrom": [10.5, 10.5, 30.0], "elements": "O O Si Si Si Si O Si O O O Si O O O O O O O O Si Si Si Si O O O O O O O Si O O O O O O Si O Si O O O Si Si Si Si O O Si Si Si O O O Si O O O O O O Si Si Si O O O O O O Hf O O O Hf O Hf O O Hf Hf O Hf O O O O Hf O Hf Hf O O O O O O O O O O O O O O O O Hf O O Hf Hf O Hf O O O O Hf Hf Hf O Hf Hf Hf Hf O O O O O O Hf O O O O Hf Hf O O Hf O O O O Nb O O O O O O Nb Nb O O Nb Tm Tm O Tm O O O Tm", "tags": "010000111110011101010010010000100010011011011011111011111011000100110000112111222221222122211122112221212111111212222112121212211211222112112121111111111111111111111111", "positions_angstrom": [[1.488, 1.186, 7.172], [3.591, 1.539, 9.978], [5.208, 3.607, 6.516], [2.001, 6.512, 8.737], [0.108, 1.765, 7.867], [2.524, 10.424, 6.946], [0.895, 7.284, 15.584], [7.332, 10.446, 12.262], [3.975, 3.339, 11.935], [3.454, 0.768, 12.384], [7.108, 1.234, 11.306], [10.142, 4.735, 8.167], [2.964, 9.984, 8.465], [9.109, 4.678, 9.406], [4.559, 9.646, 10.559], [5.82, 10.059, 12.85], [0.076, 7.246, 5.373], [1.757, 4.939, 16.863], [6.92, 10.474, 6.385], [3.784, 8.71, 13.074], [5.449, 0.636, 6.719], [6.545, 5.991, 6.658], [4.26, 4.956, 11.912], [3.738, 6.014, 6.381], [5.057, 3.62, 8.133], [6.707, 3.612, 10.062], [7.717, 6.801, 5.902], [5.443, 2.107, 6.039], [2.614, 6.814, 5.549], [1.752, 9.341, 6.014], [1.982, 7.313, 10.15], [5.653, 4.68, 9.196], [9.348, 0.839, 7.357], [1.266, 7.563, 7.741], [8.219, 7.203, 9.628], [9.539, 5.99, 7.346], [3.376, 6.123, 7.966], [0.849, 8.357, 12.362], [7.111, 4.998, 12.856], [9.103, 8.836, 6.488], [4.308, 9.902, 12.138], [0.23, 1.581, 9.447], [10.342, 3.314, 7.386], [10.422, 0.568, 11.949], [7.564, 2.8, 11.208], [9.23, 7.217, 6.302], [3.11, 2.079, 11.436], [9.193, 6.596, 17.743], [4.679, 5.28, 10.335], [9.214, 2.763, 11.152], [0.077, 1.881, 11.029], [4.172, 0.146, 9.344], [0.585, 7.755, 10.88], [7.252, 3.396, 12.693], [7.742, 5.615, 11.507], [10.184, 8.835, 10.046], [8.822, 5.927, 10.396], [7.96, 9.428, 8.582], [1.534, 2.498, 11.466], [7.875, 9.264, 11.277], [6.523, 4.466, 6.09], [3.907, 4.44, 5.953], [3.986, 0.092, 6.199], [8.553, 8.746, 9.893], [1.427, 7.761, 6.124], [8.323, 10.082, 7.155], [3.054, 5.808, 12.466], [10.214, 6.405, 11.051], [5.176, 6.732, 6.191], [1.083, 5.178, 8.777], [6.45, 5.825, 8.309], [5.37, 0.556, 8.338], [1.95, 6.853, 17.176], [5.342, 7.716, 18.458], [7.692, 4.588, 22.724], [1.664, 9.806, 14.316], [2.686, 9.765, 19.236], [9.443, 5.806, 20.955], [7.692, 8.368, 24.103], [0.697, 7.122, 22.521], [4.192, 4.593, 22.733], [5.943, 5.704, 23.007], [4.19, 8.371, 24.109], [7.5, 9.003, 19.876], [5.942, 0.46, 23.016], [0.692, 4.592, 22.733], [9.442, 1.822, 24.496], [7.651, 3.777, 20.392], [2.441, 1.827, 24.503], [4.192, 3.123, 24.127], [5.942, 1.824, 24.493], [0.663, 6.694, 20.396], [7.844, 7.173, 20.477], [6.691, 2.434, 18.471], [2.442, 9.52, 24.54], [2.442, 4.272, 24.546], [9.253, 8.256, 14.316], [7.977, 6.115, 18.728], [9.438, 4.268, 24.545], [0.695, 9.846, 22.723], [4.184, 1.874, 22.54], [5.985, 6.092, 20.65], [2.441, 7.077, 24.486], [4.035, 0.735, 18.706], [7.691, 1.87, 22.538], [9.296, 0.684, 20.808], [10.175, 0.216, 15.578], [2.169, 2.841, 19.604], [3.699, 7.344, 15.847], [2.971, 3.937, 18.003], [8.571, 0.387, 17.692], [4.18, 7.122, 22.523], [9.228, 9.634, 19.177], [0.694, 8.37, 24.108], [5.944, 9.516, 24.535], [2.442, 0.466, 23.021], [7.692, 9.842, 22.717], [9.866, 8.21, 20.387], [3.975, 8.867, 20.393], [4.19, 9.847, 22.723], [10.315, 9.865, 13.482], [0.692, 3.123, 24.128], [4.128, 1.915, 20.378], [9.443, 7.072, 24.475], [0.676, 1.687, 20.285], [9.442, 5.703, 23.007], [2.442, 5.71, 23.012], [4.092, 6.973, 20.134], [5.922, 1.084, 20.842], [5.945, 4.269, 24.546], [4.151, 3.11, 16.803], [2.482, 0.639, 20.89], [5.94, 7.075, 24.474], [0.694, 1.874, 22.54], [7.692, 3.121, 24.124], [2.471, 5.865, 20.907], [1.341, 1.81, 16.784], [9.441, 9.513, 24.533], [2.082, 7.754, 19.184], [7.671, 1.9, 20.223], [9.444, 0.46, 23.016], [0.707, 10.51, 19.17], [7.69, 7.116, 22.519], [6.422, 4.404, 18.989], [9.003, 2.91, 16.108], [10.65, 6.336, 18.433], [9.072, 8.238, 17.567], [7.955, 5.641, 14.051], [1.901, 10.655, 15.956], [6.418, 7.921, 15.808], [2.151, 9.326, 17.225], [3.683, 5.881, 18.258], [0.411, 5.745, 13.621], [4.617, 3.719, 19.638], [6.356, 10.589, 15.795], [9.638, 6.41, 14.636], [9.861, 1.787, 17.052], [5.533, 5.329, 12.886], [6.107, 5.17, 17.114], [5.322, 6.818, 16.889], [8.17, 9.575, 15.864], [2.218, 7.202, 13.724], [9.171, 5.782, 16.39], [4.965, 9.289, 14.89], [9.854, 2.437, 18.937], [8.272, 10.497, 13.573], [3.729, 0.404, 15.708], [5.322, 1.441, 17.041]]}, "notes_on_the_results": {"known_limit": "Where our DFT code holds a lanthanide's 4f shell in the core, it uses pslibrary's PAW files with an added f projector. That projector was set by agreement with VASP, so a repeat in VASP isn't wholly independent. "}, "run_times": ["melt and quench of 2 cells with the learned potential PET-MAD, 64 runs (168 atoms): 2,195 to 6,364 s each on 4 vCPUs (AMD EPYC, Intel Xeon).", "r²SCAN relaxation in our DFT code, 128 runs (168 atoms): 156 to 834 s each on 16 vCPUs (AMD EPYC, Intel Xeon).", "HSE06 single point in our DFT code, 4 runs (168 atoms): 662 to 961 s each on 16 vCPUs (AMD EPYC)."]}